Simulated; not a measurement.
{"formula": "La3Ag2Al4", "space_group": "C2/m", "property": "optical response and colour of a metal", "method": {"name": "r²SCAN", "program": "dft", "known_error": "In our tests on 21 metals, its reflectance near 633 nm missed the measured one by 4 percentage points in the median, but by 19 to 28 in copper, TiN and AuAl₂, and in an earlier test by 38 in VN."}, "notes": ["The spectrum is that of independent particles, without local fields or spin–orbit coupling. The free electrons' damping isn't calculated, but taken as 0.1 eV. The transitions between bands are smeared by 0.1 eV, and their lifetimes, which would smooth peaks and dips, are left out.", "A reflectance is a flat surface's at normal incidence, and the colour is that of its mirror reflection in daylight. They and ε are means over polarisations. The film is free-standing and has that mean ε, and the sunlight is AM1.5G. The sphere is far smaller than the wavelength, and a value for a range is a mean over photon energy.", "r²SCAN puts the filled d bands of Ag too high, so any transitions from them begin too low, in a true metal by some tenths of an eV. r²SCAN misplaces the f levels of La, so the transitions from or to them are unreliable.", "The lowest plasmon is taken as the first energy at which ε₁ rises through zero with an ε₂ under 2, or under 5 if that zero is sharp. The strongest peak of energy loss can lie far higher. Over 8 eV ε₁ often grazes zero, so the plasmon can be many eV wide, and another zero could have counted. Its energy hasn't been tested against measurement."], "caution": "The crystal's structure or ground state is in some doubt; see the notes after the results.", "values": {"unscreened_plasma_energy_of_free_electrons_eV": 2.45, "least_unscreened_plasma_energy_over_polarisations_eV": 2.27, "polarisation_of_plasmon_and_onset": "in the direction in which the crystal conducts best", "lowest_plasmon_eV": 11.98, "interband_onset_eV": null, "reflectance_percent": {"450 nm": 56, "550 nm": 56, "633 nm": 58, "650 nm": 58}, "permittivity_at_633_nm": {"ε1": -2.5, "ε2": 23}, "interband_ε2": {"0.5 eV": 29, "0.75 eV": 34, "1 eV": 38, "1.25 eV": 34, "1.5 eV": 27, "2 eV": 22, "3 eV": 10, "5 eV": 7.6}, "plasmonic_quality_−ε1/ε2_at_633_nm": 0.11, "colour_CIELAB": {"L*": 80, "a*": 1, "b*": 1, "C*": 2}, "sunlight_absorbed_by_an_opaque_piece_percent": 43, "daylight_through_a_10_nm_film_percent": 23, "width_of_hyperbolic_range_eV": 0.0, "absorption_of_a_small_sphere_in_water_um2_per_um3": {"400 to 700 nm": 17, "700 to 1350 nm": 4.6}, "mean_interband_ε2_from_800_to_2500_nm": 33}, "structure": {"cell": {"a": 11.328, "b": 4.725, "c": 8.916, "beta": 112.72}, "sites": [["La", "2a", 0, 0, 0], ["La", "4i", 0.3229, 0, 0.3467], ["Ag", "4i", 0.4063, 0, 0.7353], ["Al", "4i", 0.0194, 0, 0.3604], ["Al", "4i", 0.2591, 0, 0.9241]], "relaxed_in": "r²SCAN", "starting_structure": "a calculated one from the Alexandria database"}, "ground_state": {"method": "r²SCAN", "program": "dft", "energy_above_hull_meV_per_atom": 29, "magnetic_order": "none"}, "notes_on_the_results": {"notes": ["The free electrons' plasma energy is 2.45 eV (2.6 at 28° from c, 2.5 at 50° from a and 2.3 along b). The plasmon is given for light polarised in the direction in which the crystal conducts best. That polarisation's ε₁ first rises through zero at 0.54 eV, but with an ε₂ of 27 that is too damped to count as a plasmon. The lowest zero that is sharp, or has little loss, is the plasmon at 11.98 eV.", "Up to 8 eV, the mean ε₂ of the transitions between bands has a local peak of 38 at 1.0 eV. For light polarised in the direction in which the crystal conducts best, the ε₂ of the transitions between bands is already over 1 at 0.3 eV, the lowest energy that is looked at, so no onset is given. A clear window, in which it stays under 1 just above the plasmon, is looked for only where the plasmon lies under 5 eV.", "At 633 nm, by axis, ε is −9.4 + 27i at 54° from c, −1.2 + 21i along b and 3.3 + 21i at 31° from a. Depending on the polarisation, the reflectance runs from 52 to 65%, a contrast of 13 points.", "The absorption of a small sphere of it in water has no strong, clear peak between 0.5 and 5 eV, but rises to 71 μm² per μm³ by 5 eV. The sphere's plasmon needs ε₁ near −3.5 and a small ε₂.", "From 1.24 eV to 2.44 eV, ε₁ is negative for one polarisation and positive for another, and that is the widest of several such stretches. But to count as hyperbolic it has to be larger in size than ε₂ in both, and no such range is 0.05 eV wide. Within that stretch it comes nearest at 1.82 eV, where ε is −6.1 + 30i at 55° from a and 4.3 + 22i at 32° from c.", "The remaining notes are on the crystal's structure and ground state.", "The crystal's relaxation moved far from the starting structure."]}, "run_times": {"this_property": ["r²SCAN single point with independent-particle optics (9 atoms, 288 k-points, 141 bands, k·p interpolation between the k-points): 1.7 min on 4 vCPUs (AMD EPYC)."]}}